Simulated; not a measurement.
{"formula": "RbAg3S2", "space_group": "C2/m", "property": "spin–orbit splittings at the band edges", "method": {"name": "r²SCAN with spin–orbit coupling", "program": "dft", "known_error": "In our tests on 11 semiconductors with no atom heavier than tellurium, r²SCAN's split-off energies were typically 5% under the measured ones (in Carrier and Wei, arXiv:cond-mat/0403409), while its gaps are usually too narrow, and its spin splittings have had only one test against measurement (Sakano et al., arXiv:1205.3005)."}, "notes": ["The bands, and so the gap, were made self-consistent with spin–orbit coupling, with no atom moved.", "The crystal has an inversion, which with time reversal keeps every level twofold, so no band's spins are split.", "Coordinates of k are in the reciprocal axes of the conventional cell.", "The remaining notes are on the crystal's structure and ground state.", "r²SCAN puts Cu's and Ag's filled d levels too high, so such a compound's gap is typically 0.6 to 1.1 eV too narrow, and can close."], "caution": "The crystal's structure or ground state is in some doubt; see the notes after the results.", "values": {"r²SCAN_gap_without_the_coupling_eV": 0.58, "r²SCAN_gap_with_the_coupling_eV": 0.58, "valence_top_at": "zone-boundary point k = (1, 0, −0.5)", "conduction_bottom_at": "Γ", "valence_spin_splitting_meV": 0, "valence_spin_splitting_coefficient_α_eV_Å": 0, "conduction_spin_splitting_meV": 0, "conduction_spin_splitting_coefficient_α_eV_Å": 0}, "structure": {"cell": {"a": 16.073, "b": 4.298, "c": 8.858, "beta": 114.34}, "sites": [["Rb", "4i", 0.1329, 0, 0.0414], ["Ag", "4i", 0.0604, 0, 0.4054], ["Ag", "4i", 0.3111, 0, 0.5865], ["Ag", "4i", 0.4025, 0, 0.3493], ["S", "4i", 0.1967, 0, 0.704], ["S", "4i", 0.4805, 0, 0.773]], "relaxed_in": "r²SCAN", "starting_structure": "a calculated one from the Materials Project"}, "ground_state": {"method": "r²SCAN", "program": "dft", "energy_above_hull_meV_per_atom": 9, "magnetic_order": "none"}, "notes_on_the_results": {"notes": ["Without the coupling, neither edge is a threefold level that lies clear of the other bands, so no split-off energy is given.", "The remaining notes are on the crystal's structure and ground state.", "Another structure of this formula, one from OQMD in space group P-3m1, lies 6 meV per atom below the crystal."]}, "run_times": {"this_property": ["r²SCAN+SOC single point with band energies (12 atoms, 60 k-points, with a search for the band edges over many further k-points): 17 s on 16 vCPUs (AMD EPYC)."]}}